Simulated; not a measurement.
{"formula": "B2S3", "space_group": "Cc", "property": "elastic stiffness", "method": {"name": "r²SCAN, from the stresses under strains of about 1% with the atoms relaxed, at 0 K", "program": "dft", "known_error": "In our tests of r²SCAN on semiconductors and insulators without moments, the bulk modulus was typically 6% from the measured one (167 crystals), and the shear modulus 4%, mostly too high (57)."}, "notes": ["The constants are the independent ones, in Voigt's notation, with x along a and y in the plane of a and b.", "The first three moduli are a polycrystal's, as Hill's means of Reuss's and Voigt's bounds, and they give the sound speeds and the Debye temperature. The hydrostatic bulk modulus is a single crystal's, in the limit of zero pressure. The minimum conductivity is Cahill's estimate of what vibrations alone would carry in the same solid fully disordered, at high temperature, and isn't the crystal's.", "An elastically stable crystal can still have unstable vibrations.", "The remaining notes are on the crystal's structure and ground state.", "The gap in r²SCAN is typically 20 to 30% too narrow, by our tests."], "values": {"bulk_modulus_GPa": 86.0, "shear_modulus_GPa": 73.9, "young_modulus_GPa": 172, "poisson_ratio": 0.17, "elastically_stable": true, "elastic_constants_GPa": {"C11": 153, "C12": 34.9, "C13": 36.4, "C22": 161, "C23": 42.3, "C33": 257, "C44": 78.4, "C55": 76.9, "C66": 67.5, "C15": -9.3, "C25": -4.0, "C35": -13.4, "C46": -4.1}, "density_g_per_cm3": 2.75, "hydrostatic_bulk_modulus_GPa": 83.3, "bulk_modulus_bounds_GPa": [83.3, 88.7], "shear_modulus_bounds_GPa": [72.7, 75.0], "universal_anisotropy_index": 0.23, "bulk_over_shear_modulus": 1.16, "young_moduli_along_x_y_z_GPa": [142, 148, 239], "linear_compressibilities_along_x_y_z_per_TPa": [4.98, 4.5, 2.52], "longitudinal_sound_speed_km_per_s": 8.2, "transverse_sound_speed_km_per_s": 5.19, "mean_sound_speed_km_per_s": 5.71, "debye_temperature_K": 701, "minimum_lattice_thermal_conductivity_W_per_m_K": 1.8}, "measured": ["Measured on B2S3 (phase not stated): density 1.93 g/cm³.", "Measured on B2S3 (monoclinic, P21/c): density 1.95 g/cm³ (directly measured density).", "Measured on B2S3 (monoclinic, P21/c): density 1.93 g/cm³."], "structure": {"cell": {"a": 9.799, "b": 5.571, "c": 6.067, "beta": 120.64}, "sites": [["B", "4a", 0, 0.0605, 0], ["B", "4a", 0.1638, 0.4063, 0.4905], ["S", "4a", 0.0453, 0.4024, 0.1119], ["S", "4a", 0.1914, 0.1027, 0.6319], ["S", "4a", 0.3693, 0.431, 0.1253]], "relaxed_in": "r²SCAN", "starting_structure": "a calculated one from the Open Quantum Materials Database"}, "ground_state": {"method": "r²SCAN", "program": "dft", "energy_above_hull_meV_per_atom": 80, "magnetic_order": "none"}, "notes_on_the_results": {"notes": ["The remaining notes are on the crystal's structure and ground state.", "The crystal lies 80 meV per atom above another structure of this formula, one from our own calculations in space group Cm, whose strongest bonds, judged by their lengths, form layers.", "Another structure of this formula, a measured one (COD 1510827) in space group P2_1/c, whose strongest bonds, judged by their lengths, form layers, lies 73 meV per atom below the crystal."]}, "run_times": {"this_property": ["r²SCAN relaxation in a fixed cell for the elastic constants, 9 runs (10 atoms, 135 k-points): from 6 s (5 steps) to 20 s (4 steps) on 16 vCPUs, summing to 1.7 min."]}}